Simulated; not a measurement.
{"material": "amorphous Co₆₄Fe₁₉B₁₇", "nominal_atomic_percent": {"B": 17.0, "Co": 64.0, "Fe": 19.0}, "how_its_cells_were_made": "The learned potential PET-OMat-S 1.0 cooled 4 melts of about 100 atoms (starting temperature 2600 to 2900 K) at 72 to 78 K/ps, with its pressure corrected to DFT's, to 45% of their starting temperature, and then to 300 K in a few ps. VASP, in r²SCAN at one k-point, with collinear spin from a ferromagnetic start, then relaxed each glass's atoms and volume at 0 K. So fast a quench leaves more disorder than a real glass has, and the composition may really crystallise or unmix.", "cell": "Number 4 of 4. One cell's values scatter about the glass's.", "atoms_in_the_cell": {"B": 17, "Co": 65, "Fe": 19}, "structure": {"method": "A learned potential's quench, relaxed in r²SCAN by VASP.", "cubic_cell_side_angstrom": 10.082, "positions_angstrom": {"B": [[1.28, 4.92, 2.28], [7.91, 6.12, 4.41], [2.84, 3.5, 9.73], [6.42, 5.36, 3.64], [8.02, 2.51, 1.45], [3.6, 7.22, 2.7], [3.05, 7.75, 4.32], [9.58, 7.01, 1.88], [1.87, 6.43, 9.66], [0.85, 6.23, 5.31], [7.24, 2.99, 5.11], [0.87, 1.58, 4.41], [7.77, 1.43, 10.08], [8.54, 0.47, 3.76], [3.33, 0.81, 8.81], [5.01, 2.96, 2.1], [5.64, 8.39, 5.24]], "Co": [[7.49, 9.22, 4.92], [9.93, 6.37, 0.07], [2.47, 5.8, 3.74], [3.48, 7.61, 0.64], [3.23, 2.91, 7.64], [9.47, 2.68, 5.33], [3.48, 1.85, 0.73], [9.36, 0.06, 9.39], [8.17, 4.17, 3.81], [2.68, 6.52, 6.09], [3.31, 3.72, 2.84], [0.24, 8.79, 1.2], [0.97, 8.15, 6.54], [0.88, 0.92, 1.05], [0.81, 5.99, 7.64], [4.46, 9.08, 8.73], [6.6, 9.63, 2.59], [7.11, 3.35, 9.6], [9.97, 5.88, 3.53], [4.88, 6.62, 7.14], [9.28, 4.35, 1.45], [1.67, 4.35, 5.84], [1.57, 1.84, 6.24], [4.02, 4.52, 5.82], [7.14, 1.86, 3.34], [8.5, 0.43, 1.61], [0.33, 3.49, 7.47], [2.8, 7.58, 8.26], [9.2, 7.44, 5.41], [4.91, 5.7, 2.18], [7.75, 1.16, 5.8], [4.88, 6.22, 9.53], [2.88, 5.17, 0.91], [6.57, 7.75, 8.64], [4.53, 8.84, 3.54], [2.18, 1.6, 2.91], [6.52, 7.45, 3.6], [5.89, 7.77, 1.18], [5.61, 2.4, 6.33], [2.44, 10.05, 4.81], [1.45, 3.19, 1.31], [1.05, 3.64, 3.8], [5.41, 0.46, 5.0], [1.07, 4.4, 9.47], [0.37, 0.02, 3.19], [9.66, 1.32, 7.44], [6.72, 3.98, 1.89], [2.3, 9.6, 9.95], [5.47, 3.55, 3.99], [6.51, 4.85, 5.68], [6.07, 9.53, 7.07], [9.98, 10.07, 5.47], [8.21, 8.05, 0.48], [1.76, 9.98, 7.57], [6.1, 1.61, 1.14], [7.1, 5.72, 0.07], [7.03, 7.23, 6.16], [1.09, 7.99, 4.05], [4.73, 6.49, 4.67], [3.08, 5.17, 8.3], [4.59, 9.78, 0.98], [3.48, 2.36, 4.98], [3.87, 0.79, 6.85], [7.41, 1.19, 8.14], [9.58, 2.23, 2.82]], "Fe": [[8.77, 7.02, 8.09], [7.82, 3.25, 7.2], [5.24, 1.58, 8.88], [0.6, 8.24, 8.94], [8.52, 9.2, 7.25], [5.25, 4.08, 7.92], [6.71, 9.72, 9.87], [2.54, 9.32, 2.34], [1.56, 6.94, 1.77], [9.52, 2.51, 9.92], [4.83, 3.88, 0.24], [8.94, 4.7, 8.84], [1.53, 1.87, 9.05], [6.97, 5.53, 7.86], [3.77, 8.63, 6.15], [7.78, 6.16, 2.2], [9.09, 5.13, 6.04], [4.45, 1.15, 2.99], [8.79, 8.36, 3.19]]}}, "density": {"method": "The volume that VASP's r²SCAN gave after the learned potential's quench.", "known_error": "Against 31 measured amorphous metals it was 3% high on average, and its root-mean-square error in a change was 9%.", "g_per_cm3": 8.22}}